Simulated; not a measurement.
{"formula": "RbVI3", "space_group": "P6_3cm", "property": "electric field gradients and quadrupole couplings", "method": {"name": "r²SCAN+U+rVV10 (U = 1 eV on V)", "program": "dft", "known_error": "In our tests on 74 crystals, none a known magnet or with a U, 83 quadrupole couplings lay typically 10% from the measured ones, but small ones can be far off, and in four salts with nearly degenerate d orbitals Fe's Mössbauer splittings were mostly 1.6 to 3 times too large."}, "notes": ["The gradients are for atoms at rest. Vzz is the tensor's principal value of largest size. A coupling is the size of eQVzz/h, for the isotope's tabulated quadrupole moment Q (Stone, IAEA, INDC(NDS)-0833, 2021). A site's number counts its element's sites in the structure's order.", "Spin–orbit coupling is left out, which can move the gradients at and beside I. In our tests it moved some heavy elements' by next to nothing, and Bi's in Bi₂Se₃ by over half.", "The gradients are those of the magnetic state, whose order, uneven filling of the orbitals or slight distortion can give a site a gradient or an asymmetry that the structure's symmetry forbids. Where it makes a site's atoms differ, the largest is given. An NQR line leaves out the hyperfine field of that order, which would split it.", "The remaining notes are on the crystal's structure and ground state.", "In our tests on five chlorides and bromides, the gap in r²SCAN with a U was up to 1.5 eV too narrow.", "r²SCAN+U+rVV10 can choose the wrong magnetic order, or give one to a crystal that really has none."], "caution": "The crystal's structure or ground state is in some doubt; see the notes after the results.", "values": {"sites": {"Rb": {"Vzz_1e21_V_per_m2": 1.49, "asymmetry": 0.37, "isotope": "87Rb", "quadrupole_coupling_size_MHz": 4.82, "highest_NQR_line_MHz": 2.46}, "V1": {"Vzz_1e21_V_per_m2": -0.179, "asymmetry": 0.0, "isotope": "51V", "quadrupole_coupling_size_MHz": 0.225, "highest_NQR_line_MHz": 0.048}, "V2": {"Vzz_1e21_V_per_m2": -0.174, "asymmetry": 0.0, "isotope": "51V", "quadrupole_coupling_size_MHz": 0.219, "highest_NQR_line_MHz": 0.047}, "I1": {"Vzz_1e21_V_per_m2": -18.0, "asymmetry": 0.58, "Vzz_axis": "at right angles to c", "isotope": "127I", "quadrupole_coupling_size_MHz": 299, "highest_NQR_line_MHz": 84.8}, "I2": {"Vzz_1e21_V_per_m2": -18.1, "asymmetry": 0.47, "Vzz_axis": "at right angles to c", "isotope": "127I", "quadrupole_coupling_size_MHz": 301, "highest_NQR_line_MHz": 86.8}}}, "structure": {"cell": {"a": 13.767, "c": 6.86}, "sites": [["Rb", "6c", 0.3374, 0, 0], ["V", "2a", 0, 0, 0.1623], ["V", "4b", "1/3", "2/3", 0.3033], ["I", "6c", 0.166, 0, 0.411], ["I", "12d", 0.1683, 0.4995, 0.5541]], "relaxed_in": "r²SCAN+U+rVV10 (U = 1 eV on V)", "starting_structure": "a measured one from the Crystallography Open Database"}, "ground_state": {"method": "r²SCAN+U+rVV10", "program": "dft", "energy_above_hull_meV_per_atom": 2, "magnetic_order": "antiferromagnetic"}, "notes_on_the_results": {"notes": ["By Löwdin's projections, I1's p orbital along the axis of Vzz holds 1.94 electrons, and the two across it 1.80 each on average; I2's p orbital along the axis of Vzz holds 1.93 electrons, and the two across it 1.80 each on average. These counts move charge from anions to cations, so they compare only between sites with like neighbours, and to about 0.03 electron. In our tests an imbalance of under 0.2 electron followed the gradient poorly.", "The remaining notes are on the crystal's structure and ground state.", "In its magnetic order, a distortion shifts atoms by up to 0.02 Å, which is averaged out in the structure that is given."]}, "run_times": {"this_property": ["r²SCAN+U+rVV10 single point with electric field gradients (30 atoms, 96 k-points, spin-polarised): 6.5 min on 16 vCPUs (AMD EPYC).", "r²SCAN+U+rVV10 single point (30 atoms, 96 k-points, spin-polarised): 6.4 min on 16 vCPUs (AMD EPYC).", "Together these used 3.4 vCPU-hours."]}}